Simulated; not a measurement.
{"formula": "YAu2ZnAl2", "space_group": "P-3m1", "property": "plasma frequency and Fermi velocity", "method": {"name": "r²SCAN", "program": "The DFT code and BoltzTraP2 26.3.1", "known_error": "In our tests on 28 metals, its plasma frequencies missed the measured ones by 13% in the median and were mostly too high, most of all in the magnets Fe and FeSn, at 1.7 and 2.6 times the measured."}, "notes": ["BoltzTraP2 interpolated the bands from 572 irreducible k-points. The sums over the Fermi surface are at 300 K, without spin–orbit coupling. The plasma frequency is Drude's, unscreened. All electrons are taken to have one mean free path λ, which isn't calculated. Correlations that make electrons heavier are left out."], "values": {"plasma_frequency_eV": 5.92, "rms_fermi_velocity_1e5_m_per_s": 7.74, "resistivity_times_mean_free_path_1e-16_ohm_m2": 11.3, "lowest_plasma_frequency_eV": 4.85, "highest_plasma_frequency_eV": 6.39, "resistivity_times_mean_free_path_along_best_axis_1e-16_ohm_m2": 10.0, "resistivity_times_mean_free_path_along_worst_axis_1e-16_ohm_m2": 15.2}, "structure": {"cell": {"a": 4.36, "c": 6.796}, "sites": [["Y", "1a", 0, 0, 0], ["Au", "2d", "1/3", "2/3", 0.2783], ["Zn", "1b", 0, 0, 0.5], ["Al", "2d", "1/3", "2/3", 0.6869]], "relaxed_in": "r²SCAN", "starting_structure": "a calculated one from the Alexandria database"}, "ground_state": {"method": "r²SCAN", "program": "dft", "energy_above_hull_meV_per_atom": 76, "magnetic_order": "none"}, "notes_on_the_results": {"notes": ["The plasma frequency is 6.39 eV in the ab plane and 4.85 along c, with a root mean square of 5.92. On their own k-mesh, these sums have 0.42 states per eV and atom at the Fermi level.", "The resistivity times λ is 10.0 × 10⁻¹⁶ Ω m² in the ab plane and 15.2 along c, with a harmonic mean of 11.3."]}, "run_times": {"this_property": ["r²SCAN single point with band energies, 2 runs (6 atoms, 450 k-points): 11 s (bands at 82 k-points) and 17 s (bands at 238 k-points) on 4 vCPUs (AMD EPYC).", "r²SCAN single point with band energies, 3 runs (6 atoms, 450 k-points): from 8 s to 10 s (both of those: bands at 320 k-points) on 16 vCPUs (AMD EPYC), summing to 27 s.", "BoltzTraP2, band interpolation and Boltzmann transport, 3 runs (6 atoms, 5 bands): from 11 s (238 irreducible k-points) to 12 s (82 irreducible k-points) on 4 vCPUs (AMD EPYC), summing to 34 s.", "Together these used 11 vCPU-minutes."]}}